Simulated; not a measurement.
{"material": "NbRh₃ on SiGe(001)", "family": "metallic compounds on silicon and germanium", "design": {"semiconductor": "SiGe", "face": "(001)", "contact": "NbRh3"}, "name": "NbRh₃ on SiGe(001)", "semiconductor": "SiGe", "semiconductor_face": "(001)", "contact": "NbRh3", "contact_structure": "relaxed from COD 1539040", "contact_space_group": "Pm-3m", "spin": "none, so any magnetic order is left out", "terminating_element": null, "segregated_element": null, "method": "Periodic cells of alternating semiconductor and contact, each with two interfaces and its own orientation of the contact, which takes the strain. The learned potential PET-MAD chose each cell's endings and arrangement. Our DFT code then relaxed all but the semiconductor's middle in r²SCAN (PAW, 480 eV). A barrier joins r²SCAN's Fermi level to the bulk's HSE06 band edges through the electrostatic potential in that middle, with spin–orbit coupling in the valence edge. It and the interface energy are means of the cell's two interfaces. The interface energy is against the bulk semiconductor and the strained contact, whose strain energy is the learned potential's, at the chemical potentials given, which are in the middle of any range that is left free, and against the pure element for any added atoms. That with no reservoir has each cell at the potentials that favour it least, of those that the two crystals allow. A relaxation has settled once its forces are under 0.12 eV/Å and the next step promises under 0.03 eV, or once they are under 0.35 eV/Å and two steps have gained under 0.03 eV.", "check_against_measurements": {"summary": "This method failed its comparison with measurements on such contacts. Against published barriers of 12 compound contacts on Si and Ge, half of them sputtered nitrides and most with one reading, it was 0.30 eV off (root mean square). The difference between two contacts was 0.36 eV off, which is worse than the 0.26 eV of predicting none, and had the right sign in only 7 of 18 pairs that differ by 0.2 eV or more. Three of the nitrides, including the worst miss, had an amorphous layer at the interface, which the calculation lacks, but it fails without them too. SiGe and interface energies are unchecked. So these values are this method's, and aren't known to be a real contact's.", "properties": {}}, "notes": ["every interface is clean and at 0 K; the search lets the outer 3 to 4 Å of each crystal mix, which for a reactive metal can take up most or all of the contact, as that may be only 11 Å thick", "the search is short and can miss the lowest arrangement, and the barriers have no image lowering or band bending", "the k-mesh is shifted to leave out the zone's centre, so states at a band's very edge aren't sampled; a negative barrier means that the Fermi level lies in the band, and its size is rough", "VASP supplied the band edges' small steps from the k-mesh to the true extrema, and the spin–orbit shift", "SiGe is an ordered crystal, which stands for the alloy with equal parts"], "caution": "Some of these results are doubtful; see the notes after them.", "electron_barrier_eV": 0.73, "hole_barrier_eV": 0.3, "hse06_band_gap_eV": 1.03, "interface_energy_J_per_m2": -0.41, "interface_energy_with_no_reservoir_J_per_m2": -0.05, "values_are": "means over the cells", "cells_without_a_result": 0, "barrier_standard_error_eV": 0.1, "barrier_standard_error_is": "from the 0.14 eV by which such a contact's cells usually scatter", "chemical_potentials_against_the_elements_eV": {"Si": 0.01, "Ge": 0.01, "Nb": -1.16, "Rh": -0.38}, "cells": [{"contact_face": "(100)", "contact_strains_percent": [1.4, 1.4], "area_angstrom2": 61.5, "formula": "Ge31Nb12Rh43Si36", "electron_barrier_eV": 0.67, "hole_barrier_eV": 0.36, "interface_energy_J_per_m2": -0.53, "depth_of_the_deepest_atom_whose_bonding_differs_from_the_bulks_angstrom": 4.2, "k_mesh": [4, 4, 1], "largest_force_eV_per_angstrom": 0.104, "relaxation_settled": true, "thickest_mixed_layer_angstrom": 2.0, "contact_atoms": 55, "contact_atoms_over_3.6_angstrom_from_the_semiconductors": 28, "structure_from_the_learned_potential": {"lattice_angstrom": [[7.841, 0.0, 0.0], [0.0, 7.841, 0.0], [-0.054, -2.109, 35.029]], "species": ["Nb", "Nb", "Nb", "Nb", "Rh", "Rh", "Rh", "Rh", "Si", "Si", "Si", "Rh", "Rh", "Ge", "Rh", "Si", "Rh", "Rh", "Rh", "Ge", "Rh", "Ge", "Si", "Si", "Si", "Si", "Ge", "Ge", "Ge", "Ge", "Si", "Si", "Si", "Si", "Ge", "Ge", "Ge", "Ge", "Si", "Si", "Si", "Si", "Ge", "Ge", "Ge", "Ge", "Si", "Si", "Si", "Si", "Ge", "Ge", "Ge", "Ge", "Si", "Si", "Si", "Si", "Ge", "Ge", "Ge", "Ge", "Si", "Si", "Si", "Si", "Ge", "Ge", "Ge", "Ge", "Si", "Si", "Si", "Si", "Ge", "Ge", "Ge", "Ge", "Si", "Si", "Si", "Si", "Rh", "Rh", "Rh", "Rh", "Rh", "Rh", "Rh", "Rh", "Nb", "Nb", "Nb", "Nb", "Rh", "Rh", "Rh", "Rh", "Rh", "Rh", "Rh", "Rh", "Rh", "Rh", "Rh", "Rh", "Nb", "Nb", "Nb", "Nb", "Rh", "Rh", "Rh", "Rh", "Rh", "Rh", "Rh", "Rh", "Rh", "Rh", "Rh", "Rh"], "cartesian_positions_angstrom": [[2.13, 0.233, -13.815], [5.827, 0.217, -13.81], [1.84, 4.015, -13.782], [6.078, 4.023, -13.723], [0.039, 2.073, -13.704], [4.012, 2.169, -13.678], [3.944, 5.818, -13.653], [0.096, 6.205, -13.573], [3.89, 3.855, -12.02], [2.142, 6.085, -11.962], [5.666, 6.085, -11.926], [4.037, 7.826, -11.799], [2.01, 2.055, -11.725], [0.038, 0.298, -11.748], [5.991, 1.952, -11.609], [0.046, 3.367, -11.523], [7.761, 5.641, -10.885], [5.373, 4.288, -10.212], [2.372, 4.316, -10.159], [3.923, 1.856, -10.068], [1.874, 7.673, -9.991], [3.961, 6.284, -9.834], [1.192, 2.042, -9.31], [6.551, 2.05, -9.247], [6.514, 5.897, -8.791], [1.08, 5.828, -8.718], [5.912, 0.137, -7.763], [1.957, 3.76, -7.647], [5.929, 3.849, -7.623], [1.869, 0.064, -7.532], [3.937, 3.893, -6.285], [3.939, 0.017, -6.313], [0.026, 3.906, -6.237], [-0.084, 0.028, -6.208], [3.921, 5.881, -4.852], [3.921, 1.96, -4.852], [0.0, 5.881, -4.852], [0.0, 1.96, -4.852], [5.881, 1.96, -3.465], [5.881, 5.881, -3.465], [1.96, 1.96, -3.465], [1.96, 5.881, -3.465], [5.881, 3.921, -2.079], [5.881, 0.0, -2.079], [1.96, 3.921, -2.079], [1.96, 0.0, -2.079], [0.0, 0.0, -0.693], [0.0, 3.921, -0.693], [3.921, 0.0, -0.693], [3.921, 3.921, -0.693], [0.0, 1.96, 0.693], [0.0, 5.881, 0.693], [3.921, 1.96, 0.693], [3.921, 5.881, 0.693], [1.96, 5.881, 2.079], [1.96, 1.96, 2.079], [5.881, 5.881, 2.079], [5.881, 1.96, 2.079], [1.96, 0.0, 3.465], [1.96, 3.921, 3.465], [5.881, 0.0, 3.465], [5.881, 3.921, 3.465], [3.921, 3.921, 4.852], [3.921, 0.0, 4.852], [7.841, 3.921, 4.852], [7.841, 0.0, 4.852], [3.921, 5.88, 6.246], [3.921, 1.959, 6.246], [7.842, 5.88, 6.246], [7.842, 1.959, 6.246], [5.881, 5.875, 7.645], [1.96, 1.954, 7.645], [5.881, 1.955, 7.645], [1.961, 5.875, 7.645], [5.883, 3.913, 9.002], [1.962, 3.913, 9.002], [1.962, 7.834, 9.002], [5.883, 7.834, 9.002], [3.919, 3.914, 10.442], [3.918, 7.84, 10.441], [7.839, 3.92, 10.441], [7.839, 7.836, 10.441], [5.878, 7.837, 11.728], [1.958, 3.916, 11.728], [5.878, 3.916, 11.729], [1.958, 7.837, 11.728], [7.839, 5.877, 11.802], [3.918, 1.956, 11.803], [3.918, 5.877, 11.797], [7.838, 1.956, 11.797], [1.961, 5.88, 13.622], [5.882, 1.956, 13.621], [5.87, 5.88, 13.62], [1.949, 1.956, 13.62], [3.917, 7.837, 13.713], [7.838, 7.839, 13.712], [3.916, 3.919, 13.711], [7.839, 3.92, 13.711], [1.958, 7.838, 15.6], [1.958, 3.919, 15.601], [5.879, 7.837, 15.601], [5.878, 3.92, 15.598], [3.918, 5.875, 15.614], [3.916, 1.957, 15.602], [7.836, 5.881, 15.607], [7.838, 1.959, 15.608], [1.921, 5.865, 17.461], [1.989, 1.974, 17.46], [5.91, 5.87, 17.466], [5.839, 1.97, 17.456], [3.918, 7.83, 17.502], [3.92, 3.918, 17.52], [7.839, 7.854, 17.511], [7.831, 3.908, 17.516], [1.966, 7.854, 19.425], [1.945, 3.912, 19.444], [5.878, 7.86, 19.429], [5.889, 3.906, 19.469], [3.921, 5.863, 19.409], [3.924, 1.941, 19.436], [7.845, 5.881, 19.419], [7.822, 1.983, 19.434]]}, "structure_relaxed_in_r2scan": {"lattice_angstrom": [[7.841, 0.0, 0.0], [0.0, 7.841, 0.0], [-0.056, -2.012, 35.011]], "species": ["Nb", "Nb", "Nb", "Nb", "Rh", "Rh", "Rh", "Rh", "Si", "Si", "Si", "Rh", "Rh", "Ge", "Rh", "Si", "Rh", "Rh", "Rh", "Ge", "Rh", "Ge", "Si", "Si", "Si", "Si", "Ge", "Ge", "Ge", "Ge", "Si", "Si", "Si", "Si", "Ge", "Ge", "Ge", "Ge", "Si", "Si", "Si", "Si", "Ge", "Ge", "Ge", "Ge", "Si", "Si", "Si", "Si", "Ge", "Ge", "Ge", "Ge", "Si", "Si", "Si", "Si", "Ge", "Ge", "Ge", "Ge", "Si", "Si", "Si", "Si", "Ge", "Ge", "Ge", "Ge", "Si", "Si", "Si", "Si", "Ge", "Ge", "Ge", "Ge", "Si", "Si", "Si", "Si", "Rh", "Rh", "Rh", "Rh", "Rh", "Rh", "Rh", "Rh", "Nb", "Nb", "Nb", "Nb", "Rh", "Rh", "Rh", "Rh", "Rh", "Rh", "Rh", "Rh", "Rh", "Rh", "Rh", "Rh", "Nb", "Nb", "Nb", "Nb", "Rh", "Rh", "Rh", "Rh", "Rh", "Rh", "Rh", "Rh", "Rh", "Rh", "Rh", "Rh"], "cartesian_positions_angstrom": [[2.115, 0.144, -13.806], [5.855, 0.12, -13.822], [1.915, 3.921, -13.859], [6.017, 3.931, -13.8], [0.049, 1.997, -13.73], [4.006, 2.054, -13.718], [3.954, 5.746, -13.636], [0.076, 6.043, -13.503], [3.905, 3.73, -11.998], [2.151, 6.019, -11.942], [5.691, 6.018, -11.903], [4.051, 7.802, -11.816], [2.007, 2.093, -11.746], [0.01, 0.271, -11.743], [5.987, 1.969, -11.67], [0.048, 3.416, -11.637], [7.771, 5.637, -10.758], [5.376, 4.265, -10.185], [2.408, 4.348, -10.141], [3.929, 1.801, -10.027], [1.846, 7.662, -10.004], [3.954, 6.304, -9.831], [1.204, 2.063, -9.373], [6.589, 2.087, -9.316], [6.434, 5.922, -8.789], [1.131, 5.855, -8.685], [5.913, 0.21, -7.772], [1.955, 3.75, -7.653], [5.909, 3.867, -7.616], [1.88, 0.197, -7.568], [3.923, 3.898, -6.264], [3.941, 0.036, -6.312], [0.02, 3.89, -6.234], [-0.069, 0.03, -6.218], [3.921, 5.881, -4.852], [3.921, 1.96, -4.852], [0.0, 5.881, -4.852], [0.0, 1.96, -4.852], [5.881, 1.96, -3.465], [5.881, 5.881, -3.465], [1.96, 1.96, -3.465], [1.96, 5.881, -3.465], [5.881, 3.921, -2.079], [5.881, 0.0, -2.079], [1.96, 3.921, -2.079], [1.96, 0.0, -2.079], [0.0, 0.0, -0.693], [0.0, 3.921, -0.693], [3.921, 0.0, -0.693], [3.921, 3.921, -0.693], [0.0, 1.96, 0.693], [0.0, 5.881, 0.693], [3.921, 1.96, 0.693], [3.921, 5.881, 0.693], [1.96, 5.881, 2.079], [1.96, 1.96, 2.079], [5.881, 5.881, 2.079], [5.881, 1.96, 2.079], [1.96, 0.0, 3.465], [1.96, 3.921, 3.465], [5.881, 0.0, 3.465], [5.881, 3.921, 3.465], [3.921, 3.921, 4.852], [3.921, 0.0, 4.852], [7.841, 3.921, 4.852], [7.841, 0.0, 4.852], [3.919, 5.881, 6.25], [3.92, 1.96, 6.25], [7.84, 5.881, 6.25], [7.84, 1.96, 6.25], [5.879, 5.879, 7.644], [1.959, 1.96, 7.644], [5.88, 1.959, 7.645], [1.959, 5.88, 7.645], [5.881, 3.919, 9.009], [1.96, 3.918, 9.009], [1.96, 7.841, 9.008], [5.881, 7.839, 9.008], [3.92, 3.913, 10.424], [3.92, 7.841, 10.425], [7.84, 3.925, 10.425], [7.84, 7.832, 10.425], [5.879, 7.837, 11.735], [1.96, 3.916, 11.738], [5.88, 3.917, 11.739], [1.959, 7.837, 11.735], [7.839, 5.877, 11.805], [3.918, 1.956, 11.804], [3.92, 5.877, 11.796], [7.84, 1.956, 11.796], [1.965, 5.879, 13.569], [5.887, 1.956, 13.568], [5.872, 5.879, 13.569], [1.95, 1.956, 13.566], [3.918, 7.836, 13.689], [7.839, 7.839, 13.686], [3.918, 3.916, 13.687], [7.839, 3.915, 13.687], [1.957, 7.837, 15.588], [1.96, 3.918, 15.593], [5.879, 7.832, 15.588], [5.878, 3.92, 15.591], [3.92, 5.875, 15.58], [3.915, 1.957, 15.583], [7.838, 5.878, 15.58], [7.842, 1.96, 15.592], [1.928, 5.866, 17.404], [1.987, 1.969, 17.406], [5.91, 5.872, 17.412], [5.847, 1.962, 17.393], [3.918, 7.832, 17.479], [3.92, 3.926, 17.499], [7.838, 7.843, 17.48], [7.836, 3.915, 17.497], [1.96, 7.847, 19.404], [1.941, 3.928, 19.441], [5.883, 7.857, 19.404], [5.894, 3.912, 19.451], [3.918, 5.856, 19.401], [3.929, 1.958, 19.417], [7.85, 5.864, 19.41], [7.822, 1.984, 19.412]]}}, {"contact_face": "(110)", "contact_strains_percent": [1.4, -4.4], "area_angstrom2": 61.5, "formula": "Ge36Nb12Rh43Si41", "electron_barrier_eV": 0.79, "hole_barrier_eV": 0.25, "interface_energy_J_per_m2": -0.29, "depth_of_the_deepest_atom_whose_bonding_differs_from_the_bulks_angstrom": 4.1, "k_mesh": [6, 2, 1], "largest_force_eV_per_angstrom": 0.059, "relaxation_settled": true, "thickest_mixed_layer_angstrom": 3.3, "contact_atoms": 55, "contact_atoms_over_3.6_angstrom_from_the_semiconductors": 21, "structure_from_the_learned_potential": {"lattice_angstrom": [[3.921, 3.921, 0.0], [-7.841, 7.841, 0.0], [-4.741, 1.988, 38.132]], "species": ["Rh", "Rh", "Rh", "Rh", "Rh", "Rh", "Nb", "Nb", "Rh", "Nb", "Rh", "Rh", "Si", "Si", "Rh", "Rh", "Rh", "Rh", "Si", "Si", "Rh", "Rh", "Si", "Ge", "Ge", "Ge", "Rh", "Ge", "Si", "Si", "Si", "Si", "Ge", "Ge", "Ge", "Ge", "Si", "Si", "Si", "Si", "Ge", "Ge", "Ge", "Ge", "Si", "Si", "Si", "Si", "Ge", "Ge", "Ge", "Ge", "Si", "Si", "Si", "Si", "Ge", "Ge", "Ge", "Ge", "Si", "Si", "Si", "Si", "Ge", "Ge", "Ge", "Ge", "Si", "Si", "Si", "Si", "Ge", "Ge", "Ge", "Ge", "Si", "Si", "Si", "Si", "Ge", "Ge", "Ge", "Ge", "Si", "Si", "Si", "Ge", "Si", "Rh", "Rh", "Ge", "Ge", "Ge", "Rh", "Rh", "Rh", "Rh", "Si", "Si", "Si", "Si", "Rh", "Rh", "Rh", "Nb", "Nb", "Nb", "Rh", "Rh", "Rh", "Rh", "Rh", "Rh", "Nb", "Nb", "Nb", "Rh", "Rh", "Rh", "Rh", "Rh", "Rh", "Rh", "Rh", "Rh", "Nb", "Nb", "Nb", "Rh", "Rh", "Rh"], "cartesian_positions_angstrom": [[0.457, 0.706, -15.954], [-2.226, 3.338, -15.92], [-0.275, 5.334, -15.91], [2.432, 2.663, -15.905], [-2.833, 7.834, -15.872], [-4.751, 5.916, -15.813], [0.104, 3.059, -14.668], [-5.204, 8.29, -14.573], [2.025, 4.981, -14.605], [-2.404, 5.427, -14.389], [-3.12, 10.144, -14.357], [-0.556, 7.567, -14.248], [-0.003, 0.448, -13.546], [-2.729, 8.028, -13.477], [2.177, 2.585, -13.065], [-1.982, 3.164, -13.029], [-0.054, 5.212, -13.028], [-4.514, 6.247, -12.947], [0.115, 3.147, -11.934], [-3.75, 4.201, -11.912], [-6.66, 7.691, -11.708], [-1.946, 6.854, -11.553], [-2.02, 9.325, -11.124], [-4.23, 7.678, -10.926], [-4.58, 10.213, -10.872], [0.068, 5.608, -10.633], [-1.958, 4.168, -10.286], [0.06, 1.532, -10.201], [-2.803, 6.082, -9.265], [1.896, 5.801, -9.087], [-5.21, 5.864, -8.907], [1.963, 2.031, -8.874], [-1.989, 3.904, -7.74], [-1.976, 7.782, -7.675], [-5.801, 7.831, -7.612], [1.905, 3.962, -7.527], [3.949, 3.924, -6.256], [-0.084, 3.933, -6.246], [-3.928, 3.883, -6.299], [-3.875, 7.864, -6.215], [0.0, 1.96, -4.852], [0.0, 5.881, -4.852], [-3.921, 5.881, -4.852], [-3.921, 9.802, -4.852], [-1.96, 9.802, -3.465], [1.96, 1.96, -3.465], [-1.96, 1.96, -3.465], [-1.96, 5.881, -3.465], [-5.881, 7.841, -2.079], [1.96, 3.921, -2.079], [-1.96, 3.921, -2.079], [-1.96, 7.841, -2.079], [-3.921, 3.921, -0.693], [-3.921, 7.841, -0.693], [3.921, 3.921, -0.693], [0.0, 3.921, -0.693], [-3.921, 5.881, 0.693], [-3.921, 9.802, 0.693], [0.0, 1.96, 0.693], [0.0, 5.881, 0.693], [-1.96, 1.96, 2.079], [-1.96, 5.881, 2.079], [-5.881, 5.881, 2.079], [1.96, 1.96, 2.079], [-1.96, 3.921, 3.465], [-1.96, 7.841, 3.465], [-5.881, 7.841, 3.465], [1.96, 3.921, 3.465], [3.921, 3.921, 4.852], [0.0, 3.921, 4.852], [0.0, 7.841, 4.852], [-3.921, 7.841, 4.852], [0.04, 1.951, 6.279], [0.008, 5.881, 6.262], [-3.919, 5.884, 6.183], [-3.966, 9.799, 6.262], [-5.869, 5.91, 7.542], [-2.013, 5.849, 7.606], [-1.928, 1.959, 7.655], [-5.874, 9.775, 7.782], [-1.922, 7.88, 8.837], [-1.947, 3.93, 9.036], [1.933, 3.958, 9.119], [-5.98, 7.702, 9.129], [-0.064, 7.7, 10.286], [-0.037, 4.24, 10.461], [-4.008, 11.407, 10.587], [-2.986, 8.953, 10.932], [-4.662, 7.123, 11.152], [-0.268, 6.076, 11.925], [-4.725, 4.984, 12.193], [-6.609, 8.838, 12.224], [-2.605, 6.601, 12.423], [-1.901, 2.604, 12.476], [-4.579, 10.188, 12.621], [0.423, 3.371, 12.643], [-4.757, 7.469, 13.592], [-2.094, 4.726, 13.859], [-2.675, 9.438, 13.848], [2.263, 4.034, 14.087], [-0.099, 6.974, 14.148], [0.046, 1.89, 14.369], [-7.217, 7.56, 14.927], [-4.672, 5.034, 15.112], [-2.063, 2.311, 15.215], [-5.198, 9.447, 15.326], [-2.74, 6.964, 15.359], [-0.1, 4.376, 15.406], [2.258, 3.947, 16.613], [-3.002, 9.259, 16.616], [-2.367, 4.664, 16.644], [-0.435, 6.64, 16.651], [-4.982, 7.284, 16.64], [0.331, 2.042, 16.689], [-7.268, 7.591, 18.088], [-2.027, 2.352, 18.052], [-4.621, 4.992, 18.076], [-5.271, 9.561, 18.069], [-0.05, 4.334, 18.045], [-2.695, 6.948, 18.045], [-4.981, 7.282, 19.436], [0.261, 2.04, 19.444], [-2.331, 4.64, 19.44], [-2.998, 9.232, 19.439], [2.223, 4.012, 19.449], [-0.381, 6.612, 19.432], [-5.293, 9.604, 20.842], [-0.016, 4.293, 20.919], [-2.705, 6.932, 20.824], [-7.268, 7.598, 20.841], [-2.0, 2.352, 20.866], [-4.634, 5.0, 20.825]]}, "structure_relaxed_in_r2scan": {"lattice_angstrom": [[3.921, 3.921, 0.0], [-7.841, 7.841, 0.0], [-4.758, 1.99, 38.087]], "species": ["Rh", "Rh", "Rh", "Rh", "Rh", "Rh", "Nb", "Nb", "Rh", "Nb", "Rh", "Rh", "Si", "Si", "Rh", "Rh", "Rh", "Rh", "Si", "Si", "Rh", "Rh", "Si", "Ge", "Ge", "Ge", "Rh", "Ge", "Si", "Si", "Si", "Si", "Ge", "Ge", "Ge", "Ge", "Si", "Si", "Si", "Si", "Ge", "Ge", "Ge", "Ge", "Si", "Si", "Si", "Si", "Ge", "Ge", "Ge", "Ge", "Si", "Si", "Si", "Si", "Ge", "Ge", "Ge", "Ge", "Si", "Si", "Si", "Si", "Ge", "Ge", "Ge", "Ge", "Si", "Si", "Si", "Si", "Ge", "Ge", "Ge", "Ge", "Si", "Si", "Si", "Si", "Ge", "Ge", "Ge", "Ge", "Si", "Si", "Si", "Ge", "Si", "Rh", "Rh", "Ge", "Ge", "Ge", "Rh", "Rh", "Rh", "Rh", "Si", "Si", "Si", "Si", "Rh", "Rh", "Rh", "Nb", "Nb", "Nb", "Rh", "Rh", "Rh", "Rh", "Rh", "Rh", "Nb", "Nb", "Nb", "Rh", "Rh", "Rh", "Rh", "Rh", "Rh", "Rh", "Rh", "Rh", "Nb", "Nb", "Nb", "Rh", "Rh", "Rh"], "cartesian_positions_angstrom": [[0.467, 0.699, -15.91], [-2.198, 3.331, -15.887], [-0.248, 5.322, -15.864], [2.436, 2.648, -15.884], [-2.823, 7.845, -15.83], [-4.755, 5.922, -15.762], [0.1, 3.036, -14.651], [-5.181, 8.281, -14.534], [2.037, 4.981, -14.577], [-2.383, 5.448, -14.391], [-3.135, 10.155, -14.391], [-0.5, 7.569, -14.275], [-0.015, 0.416, -13.516], [-2.63, 8.091, -13.452], [2.198, 2.571, -13.068], [-2.003, 3.159, -13.006], [-0.074, 5.211, -13.029], [-4.588, 6.165, -12.943], [0.122, 3.128, -11.937], [-3.738, 4.195, -11.899], [-6.588, 7.819, -11.703], [-1.926, 6.87, -11.539], [-2.09, 9.4, -11.069], [-4.185, 7.684, -10.904], [-4.53, 10.285, -10.873], [0.092, 5.618, -10.651], [-1.954, 4.132, -10.262], [0.06, 1.551, -10.174], [-2.795, 6.068, -9.226], [1.897, 5.764, -9.049], [-5.207, 5.85, -8.872], [1.985, 2.03, -8.887], [-2.003, 3.906, -7.731], [-1.988, 7.781, -7.663], [-5.803, 7.824, -7.619], [1.918, 3.934, -7.501], [3.959, 3.929, -6.242], [-0.074, 3.928, -6.236], [-3.943, 3.879, -6.286], [-3.886, 7.864, -6.204], [0.0, 1.96, -4.852], [0.0, 5.881, -4.852], [-3.921, 5.881, -4.852], [-3.921, 9.802, -4.852], [-1.96, 9.802, -3.465], [1.96, 1.96, -3.465], [-1.96, 1.96, -3.465], [-1.96, 5.881, -3.465], [-5.881, 7.841, -2.079], [1.96, 3.921, -2.079], [-1.96, 3.921, -2.079], [-1.96, 7.841, -2.079], [-3.921, 3.921, -0.693], [-3.921, 7.841, -0.693], [3.921, 3.921, -0.693], [0.0, 3.921, -0.693], [-3.921, 5.881, 0.693], [-3.921, 9.802, 0.693], [0.0, 1.96, 0.693], [0.0, 5.881, 0.693], [-1.96, 1.96, 2.079], [-1.96, 5.881, 2.079], [-5.881, 5.881, 2.079], [1.96, 1.96, 2.079], [-1.96, 3.921, 3.465], [-1.96, 7.841, 3.465], [-5.881, 7.841, 3.465], [1.96, 3.921, 3.465], [3.921, 3.921, 4.852], [0.0, 3.921, 4.852], [0.0, 7.841, 4.852], [-3.921, 7.841, 4.852], [0.043, 1.952, 6.276], [0.009, 5.884, 6.263], [-3.903, 5.885, 6.165], [-3.955, 9.801, 6.258], [-5.839, 5.907, 7.509], [-2.015, 5.853, 7.592], [-1.926, 1.966, 7.652], [-5.861, 9.777, 7.771], [-1.9, 7.89, 8.803], [-1.958, 3.945, 9.042], [1.937, 3.957, 9.108], [-5.966, 7.697, 9.105], [-0.077, 7.675, 10.286], [-0.035, 4.265, 10.433], [-3.986, 11.404, 10.556], [-3.013, 8.9, 10.837], [-4.709, 7.12, 11.178], [-0.289, 6.061, 11.939], [-4.772, 4.937, 12.192], [-6.595, 8.888, 12.142], [-2.637, 6.694, 12.46], [-1.932, 2.651, 12.454], [-4.567, 10.184, 12.586], [0.365, 3.379, 12.617], [-4.835, 7.47, 13.596], [-2.106, 4.748, 13.84], [-2.698, 9.441, 13.88], [2.242, 4.017, 14.055], [-0.123, 6.963, 14.174], [0.062, 1.868, 14.336], [-7.249, 7.551, 14.946], [-4.668, 5.04, 15.108], [-2.059, 2.289, 15.149], [-5.216, 9.451, 15.349], [-2.747, 6.97, 15.362], [-0.09, 4.346, 15.41], [2.239, 3.946, 16.597], [-3.01, 9.255, 16.593], [-2.368, 4.661, 16.602], [-0.419, 6.629, 16.632], [-5.002, 7.279, 16.627], [0.288, 2.011, 16.684], [-7.262, 7.591, 18.107], [-2.032, 2.353, 18.065], [-4.629, 4.986, 18.077], [-5.281, 9.562, 18.058], [-0.058, 4.322, 18.034], [-2.687, 6.949, 18.032], [-4.975, 7.286, 19.439], [0.259, 2.04, 19.444], [-2.346, 4.637, 19.415], [-3.004, 9.232, 19.423], [2.226, 4.012, 19.424], [-0.377, 6.62, 19.413], [-5.3, 9.601, 20.814], [-0.024, 4.292, 20.88], [-2.688, 6.926, 20.806], [-7.277, 7.593, 20.84], [-2.008, 2.335, 20.855], [-4.638, 4.992, 20.798]]}}], "notes_on_the_results": {"notes": ["in all of its cells the two crystals have mixed, so the interface isn't abrupt: the barrier there is that of the mixed layer found, and not of the contact's own crystal and face, and the interface energy includes the heat of that reaction, as far as this thin cell and short search let it go", "the search could add or remove atoms at the chemical potentials given, as if from a reservoir, and the interface energy includes what that gained; had the two crystals been their only source, with pure elements left over, the same cells would give −0.05 J/m², or less if those elements reacted in turn"]}, "run_times": ["structure search with the learned potential PET-MAD, 3 runs (122 to 155 atoms): 495 to 719 s each on 16 vCPUs (Intel Xeon).", "r²SCAN relaxation in our DFT code, 2 runs (122 to 132 atoms): 250 to 269 s each on 16 vCPUs (AMD EPYC, Intel Xeon).", "r²SCAN single point in our DFT code (122 atoms): 384 s on 16 vCPUs (AMD EPYC).", "r²SCAN single point in our DFT code (132 atoms): 104 s on 16 vCPUs (AMD EPYC)."]}